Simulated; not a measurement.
{"material": "amorphous SiO₂/largely crystalline HfO₂ with an oxide layer of 75% Tl and 25% Sc", "family": "dipole layers between amorphous silica and largely crystalline hafnia", "design": {"dopant": "Sc", "codopant": "Tl", "share": 75}, "added_cations_1e14_per_cm2": {"Sc": 1.81, "Tl": 5.44}, "method": "Learned potentials made this structure. NEP89 quenched the two films, and PET-MAD relaxed them, and then, with every mass set to 25 u, melted the middle of the stack at 5000 K, held it at 3200 K for 4.5 ps, cooled it to 1400 K in 9 ps and then to 100 K, and relaxed it. r²SCAN at 500 eV (PAW, Γ point, dipole correction) then relaxed it for up to 12 steps, towards 0.12 eV/Å. Atoms tagged 0 stayed where the potentials put them, and those tagged 2 moved as one body. The undoped stacks' and crystalline oxides' values were calculated beforehand in the DFT code, with the same PAW files. A threshold shift is the vacuum step of a blank, which is the same stack with a layer of HfO₂, less this stack's.", "check_against_measurements": "This method missed its check: for six elements, differences between mean shifts were 0.32 V off, where 0.25 was allowed and predicting no change gives 0.44. That supports a large change's direction, and not its size. The other quantities are unchecked. Measured with Sc alone, in other stacks: −0.05 V for a whole film of its oxide, with fixed charge taken out (Adachi et al., ECS Transactions 11(4), 157, 2007). No measured shift was compared for Tl.", "limits": "There is no silicon channel, gate metal or fixed charge, and the layer was put at the interface by hand. The potentials have no explicit long-range electrostatics. PET-MAD's energies favour large dipoles more than r²SCAN's do, so it probably exaggerates differences between layers. The slab's free faces can set its gap. The melt's height is fixed by an assumed volume for each oxide, which the added thickness mostly repeats.", "note": "This is one small glass. Its step scatters from glass to glass by 0.6 to 1.2 V, depending on the layer, so only the mean of many is a prediction. A state's shares are as the DFT code divides it among the atoms, and another division would give other shares.", "zero_of_the_shifts": "The blank only adds HfO₂ to HfO₂, which should shift nothing, yet its vacuum step lies 0.26 ± 0.05 V from that of the stack with no layer, for an unknown cause. So the zero of these shifts is unsure by about that much, and those from the blank were mostly more negative than the measured ones.", "threshold_shift_of_all_cells_V": {"mean": -1.043, "standard_error": 0.072, "cells": 125, "mean_from_the_stack_with_no_layer": -0.776}, "r2SCAN": {"vacuum_step_hafnia_less_silica_eV": 0.587, "slab_gap_eV": 3.084, "highest_filled_state_shares": {"O": 0.59, "Si": 0.0, "Hf": 0.02, "Tl": 0.38, "Sc": 0.01}, "lowest_empty_state_shares": {"O": 0.63, "Si": 0.23, "Hf": 0.0, "Tl": 0.13, "Sc": 0.0}, "threshold_shift_V": -1.689, "largest_force_left_eV_per_angstrom": 0.065, "dopants": {"Sc": {"effective_coordination_number": 3.81, "oxygen_bond_angstrom": 1.997, "share_of_its_oxygens_on_Si": 0.62, "share_of_its_oxygens_on_Hf": 0.38}, "Tl": {"effective_coordination_number": 3.9, "oxygen_bond_angstrom": 2.649, "share_of_its_oxygens_on_Si": 0.46, "share_of_its_oxygens_on_Hf": 0.58}}, "Si_O_Si_bridges": 45, "oxygens_on_one_Si": 6, "O_O_bonds": 0}, "structure_from_the_learned_potentials": {"cell_angstrom": [10.5, 10.5, 29.0], "elements": "O Si O Si O O Si Si O Si O Si O O O O Si O O O O Si Si O O O Si O O O O O Si O O O O Si O O O O Si O O Si Si Si O O O Si O O Si O O O O O O Si Si O O O O O Si Si Si Si O O O O O Hf O Hf O Hf O O O O Hf O O O Hf O O O Hf Hf O O O O O Hf O O O Hf O O O O O Hf Hf Hf Hf Hf Hf O O Hf O O O O Hf Hf O Hf O O Hf O Hf O O O O Hf Hf Hf O O O O Tl Tl O Tl O O Sc Tl Tl O O O Tl Sc", "tags": "11000111100000111010100001100110101010001001010000001100100111111111110012121112111122121221121111122122122212211212212221221212222211112212121111111111111111", "positions_angstrom": [[2.77, 0.306, 13.056], [7.141, 2.495, 11.334], [5.775, 4.204, 5.564], [0.482, 7.724, 6.207], [7.397, 4.171, 7.574], [2.901, 4.181, 10.113], [6.403, 10.17, 11.691], [3.323, 9.459, 12.422], [6.774, 3.799, 12.226], [7.151, 4.893, 6.127], [1.87, 5.605, 8.442], [2.647, 4.184, 8.453], [4.549, 8.046, 6.465], [10.038, 4.964, 7.438], [6.972, 2.667, 9.7], [6.272, 5.78, 10.864], [6.04, 6.98, 9.86], [0.224, 9.252, 5.663], [7.511, 7.681, 9.758], [6.677, 8.81, 7.578], [6.121, 1.297, 11.787], [1.114, 0.074, 6.115], [10.056, 5.0, 5.807], [2.691, 8.866, 8.368], [0.391, 0.531, 7.483], [1.095, 5.236, 11.831], [2.554, 5.484, 11.148], [0.072, 7.45, 7.782], [1.223, 1.496, 5.334], [10.097, 6.061, 9.882], [0.825, 1.69, 12.008], [8.544, 4.627, 5.303], [3.198, 8.264, 9.837], [0.797, 4.043, 5.327], [2.514, 5.831, 14.712], [3.434, 2.932, 5.618], [6.792, 10.055, 10.064], [5.918, 7.465, 7.096], [4.088, 4.281, 7.717], [10.306, 6.548, 5.325], [3.613, 5.704, 12.33], [8.363, 1.619, 7.668], [0.286, 5.98, 8.463], [10.274, 3.527, 10.415], [2.669, 10.062, 6.168], [7.246, 5.393, 12.127], [9.507, 0.617, 8.291], [7.537, 9.067, 8.923], [5.611, 6.534, 8.388], [2.092, 7.518, 6.155], [8.942, 9.605, 8.395], [4.738, 3.371, 6.521], [8.637, 2.007, 11.755], [9.985, 1.044, 9.774], [7.131, 2.637, 8.058], [1.788, 3.089, 7.58], [8.865, 5.201, 11.942], [5.706, 2.26, 7.291], [6.842, 6.506, 6.159], [7.129, 6.482, 13.268], [4.98, 9.511, 12.359], [10.093, 2.037, 11.029], [3.395, 6.679, 13.678], [4.797, 8.02, 10.129], [4.784, 7.069, 14.314], [2.477, 6.924, 10.363], [7.406, 9.522, 12.734], [2.826, 9.484, 10.853], [1.829, 1.627, 13.354], [10.18, 4.999, 11.082], [1.808, 2.898, 5.943], [3.081, 8.616, 6.803], [0.191, 5.372, 18.051], [1.969, 8.909, 23.693], [8.889, 5.372, 19.966], [5.47, 8.907, 23.689], [5.54, 5.361, 20.0], [1.828, 4.1, 18.301], [10.403, 8.034, 17.773], [3.72, 2.51, 23.255], [8.938, 0.813, 15.556], [3.718, 0.992, 19.526], [7.295, 0.148, 18.017], [5.179, 2.5, 19.358], [3.722, 3.979, 21.864], [7.222, 3.978, 21.874], [5.523, 4.114, 18.162], [1.978, 6.466, 23.638], [2.107, 7.725, 19.232], [0.219, 3.982, 21.877], [7.219, 2.505, 23.26], [2.797, 2.877, 13.522], [5.551, 0.026, 20.054], [8.969, 6.465, 23.645], [3.666, 6.578, 19.59], [0.26, 1.349, 19.582], [1.903, 0.081, 20.059], [4.071, 10.464, 17.847], [1.826, 3.414, 16.38], [1.973, 3.658, 23.685], [7.224, 1.253, 21.674], [5.763, 9.33, 17.75], [3.728, 6.507, 21.679], [0.212, 1.256, 21.679], [0.132, 2.848, 18.219], [5.472, 5.096, 22.162], [0.217, 9.228, 21.88], [7.222, 6.506, 21.683], [9.27, 3.624, 16.288], [3.718, 9.227, 21.873], [8.968, 3.657, 23.693], [8.893, 4.007, 18.369], [10.359, 1.942, 16.274], [3.721, 7.758, 23.266], [0.262, 6.84, 19.468], [0.219, 7.761, 23.273], [8.97, 5.098, 22.169], [7.461, 8.094, 17.956], [5.471, 1.214, 23.625], [7.22, 7.758, 23.269], [3.718, 1.252, 21.674], [9.062, 0.062, 20.027], [7.222, 9.225, 21.875], [5.471, 6.463, 23.639], [9.022, 9.311, 18.398], [0.218, 2.51, 23.263], [7.198, 2.875, 17.977], [5.471, 10.341, 22.156], [0.222, 6.508, 21.688], [8.968, 8.909, 23.697], [1.968, 10.345, 22.162], [5.467, 3.655, 23.686], [7.251, 6.728, 19.485], [4.915, 3.783, 16.278], [5.192, 7.757, 18.976], [2.288, 2.462, 19.321], [1.968, 1.218, 23.63], [8.968, 10.345, 22.163], [7.113, 1.492, 19.527], [1.973, 5.098, 22.163], [1.886, 5.305, 20.069], [8.966, 1.214, 23.636], [8.868, 2.56, 19.834], [7.205, 5.369, 17.957], [10.448, 6.139, 15.639], [3.738, 1.52, 10.231], [3.622, 5.145, 18.133], [9.812, 9.716, 14.122], [9.015, 7.902, 19.905], [6.049, 9.137, 15.776], [3.227, 3.969, 15.178], [2.027, 9.032, 16.967], [6.635, 1.244, 15.425], [10.468, 0.374, 17.79], [2.765, 8.124, 13.13], [0.922, 1.321, 14.634], [7.183, 4.523, 15.232], [6.297, 8.219, 14.04]]}, "structure_after_r2SCAN": {"cell_angstrom": [10.5, 10.5, 29.0], "elements": "O Si O Si O O Si Si O Si O Si O O O O Si O O O O Si Si O O O Si O O O O O Si O O O O Si O O O O Si O O Si Si Si O O O Si O O Si O O O O O O Si Si O O O O O Si Si Si Si O O O O O Hf O Hf O Hf O O O O Hf O O O Hf O O O Hf Hf O O O O O Hf O O O Hf O O O O O Hf Hf Hf Hf Hf Hf O O Hf O O O O Hf Hf O Hf O O Hf O Hf O O O O Hf Hf Hf O O O O Tl Tl O Tl O O Sc Tl Tl O O O Tl Sc", "tags": "11000111100000111010100001100110101010001001010000001100100111111111110012121112111122121221121111122122122212211212212221221212222211112212121111111111111111", "positions_angstrom": [[2.699, 0.145, 13.158], [7.175, 2.449, 11.332], [5.775, 4.204, 5.564], [0.482, 7.724, 6.207], [7.397, 4.171, 7.574], [2.872, 4.21, 10.101], [6.398, 10.089, 11.692], [3.306, 9.369, 12.43], [6.7, 3.753, 12.167], [7.151, 4.893, 6.127], [1.87, 5.605, 8.442], [2.647, 4.184, 8.453], [4.549, 8.046, 6.465], [10.038, 4.964, 7.438], [7.01, 2.637, 9.7], [6.259, 5.813, 10.903], [6.04, 6.984, 9.865], [0.224, 9.252, 5.663], [7.521, 7.661, 9.724], [6.677, 8.81, 7.578], [6.237, 1.221, 11.851], [1.114, 0.074, 6.115], [10.056, 5.0, 5.807], [2.691, 8.866, 8.368], [0.391, 0.531, 7.483], [1.064, 5.275, 11.818], [2.52, 5.507, 11.13], [0.072, 7.45, 7.782], [1.223, 1.496, 5.334], [10.068, 6.024, 9.864], [0.8, 1.547, 12.0], [8.544, 4.627, 5.303], [3.196, 8.29, 9.843], [0.797, 4.043, 5.327], [2.436, 5.716, 14.665], [3.434, 2.932, 5.618], [6.8, 10.032, 10.063], [5.918, 7.465, 7.096], [4.088, 4.281, 7.717], [10.306, 6.548, 5.325], [3.596, 5.585, 12.301], [8.363, 1.619, 7.668], [0.286, 5.98, 8.463], [10.374, 3.483, 10.412], [2.669, 10.062, 6.168], [7.234, 5.335, 12.137], [9.507, 0.617, 8.291], [7.537, 9.067, 8.923], [5.611, 6.534, 8.388], [2.092, 7.518, 6.155], [8.942, 9.605, 8.395], [4.738, 3.371, 6.521], [8.681, 2.04, 11.771], [9.964, 1.021, 9.773], [7.131, 2.637, 8.058], [1.788, 3.089, 7.58], [8.829, 5.074, 11.873], [5.706, 2.26, 7.291], [6.842, 6.506, 6.159], [7.213, 6.39, 13.308], [4.954, 9.497, 12.358], [10.114, 2.003, 11.023], [3.385, 6.53, 13.675], [4.8, 8.032, 10.115], [4.813, 6.788, 14.277], [2.482, 6.934, 10.348], [7.374, 9.327, 12.677], [2.796, 9.464, 10.878], [1.706, 1.427, 13.393], [10.175, 4.958, 11.06], [1.808, 2.898, 5.943], [3.081, 8.616, 6.803], [-0.157, 4.894, 17.915], [1.65, 8.41, 23.541], [8.573, 4.896, 19.825], [5.15, 8.408, 23.537], [5.218, 4.884, 19.852], [1.504, 3.651, 18.176], [10.056, 7.534, 17.616], [3.401, 2.01, 23.103], [8.743, 0.227, 15.328], [3.39, 0.525, 19.386], [7.024, -0.276, 17.88], [4.868, 2.014, 19.24], [3.403, 3.48, 21.712], [6.903, 3.478, 21.721], [5.222, 3.653, 18.082], [1.659, 5.967, 23.486], [1.777, 7.24, 19.07], [-0.1, 3.483, 21.724], [6.9, 2.006, 23.108], [2.673, 2.701, 13.488], [5.254, -0.488, 19.853], [8.65, 5.966, 23.492], [3.342, 6.114, 19.447], [-0.044, 0.86, 19.438], [1.586, -0.4, 19.901], [3.715, 10.011, 17.698], [1.531, 3.204, 16.215], [1.654, 3.158, 23.533], [6.904, 0.753, 21.522], [5.44, 8.937, 17.731], [3.409, 6.008, 21.527], [-0.107, 0.757, 21.526], [-0.158, 2.371, 18.069], [5.153, 4.597, 22.009], [-0.102, 8.728, 21.727], [6.903, 6.006, 21.53], [8.895, 3.08, 16.153], [3.399, 8.728, 21.72], [8.648, 3.157, 23.541], [8.588, 3.526, 18.243], [10.02, 1.446, 16.148], [3.402, 7.259, 23.114], [-0.074, 6.363, 19.333], [-0.1, 7.261, 23.121], [8.65, 4.598, 22.017], [7.116, 7.649, 17.835], [5.152, 0.714, 23.473], [6.901, 7.258, 23.117], [3.399, 0.753, 21.521], [8.76, -0.419, 19.883], [6.903, 8.725, 21.723], [5.152, 5.964, 23.487], [8.701, 8.836, 18.252], [-0.101, 2.01, 23.111], [6.88, 2.416, 17.877], [5.152, 9.842, 22.004], [-0.097, 6.009, 21.535], [8.648, 8.409, 23.545], [1.649, 9.845, 22.01], [5.148, 3.156, 23.534], [6.931, 6.264, 19.35], [4.702, 3.412, 16.158], [4.869, 7.292, 18.871], [1.996, 1.98, 19.131], [1.649, 0.718, 23.478], [8.649, 9.846, 22.011], [6.818, 1.028, 19.406], [1.654, 4.599, 22.011], [1.565, 4.828, 19.916], [8.647, 0.715, 23.484], [8.582, 2.084, 19.693], [6.898, 4.911, 17.819], [10.202, 5.689, 15.549], [3.745, 2.021, 11.188], [3.31, 4.689, 17.974], [9.762, 9.354, 13.737], [8.688, 7.431, 19.768], [5.791, 8.908, 15.735], [3.024, 3.824, 15.191], [1.712, 8.574, 16.816], [6.451, 0.928, 15.378], [10.146, -0.107, 17.648], [2.826, 7.997, 13.118], [0.75, 1.076, 14.596], [6.887, 4.292, 15.179], [6.238, 8.072, 14.05]]}, "run_times": ["melt and quench of 2 cells with the learned potential PET-MAD, 64 runs (158 atoms): 2,250 to 5,019 s each on 4 vCPUs (AMD EPYC, Intel Xeon).", "r²SCAN relaxation, 125 runs (158 atoms): 89 to 966 s each on 16 vCPUs (AMD EPYC, Intel Xeon).", "HSE06 single point, 4 runs (158 atoms): 521 to 695 s each on 16 vCPUs (AMD EPYC, Intel Xeon)."]}